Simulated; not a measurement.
{"material": "amorphous Zr₀.₈Hf₀.₂O₁.₄₅N₀.₃₆ on SiGe", "family": "amorphous insulators on silicon, germanium and other cubic channels", "design": {"channel": "SiGe", "host": "Zr", "guest": "Hf", "share": 0.2, "nitrogen": 0.2}, "what": "one periodic stack of amorphous Zr₀.₈Hf₀.₂O₁.₄₅N₀.₃₆ and SiGe(001), with two interfaces", "formula": "Hf8Zr33Ge44N18O71Si44", "method": "A stack is periodic, with two abrupt interfaces on SiGe(001), and has no native oxide, interlayer, hydrogen or fixed charge. The insulator has just enough extra anions to take the electrons of the faces' cut bonds. The channel is an unstrained, ordered cell of eight atoms, and not a random alloy. The insulator was melted and quenched between the faces by the learned potential PET-MAD, with every mass set to 25 u, under restraints that keep the channel whole, its back bonds free of anions, the anions apart and the film unpolarised. Then r²SCAN relaxed it for up to about eight steps at one k-point, with the channel's inner planes held, and lined up the two sides by the potentials at their atoms. The insulator's edges are medians over 6 cells of the glass alone, which PET-MAD quenched and r²SCAN relaxed. They are from PBE0 with 1/ε∞ of exact exchange, in one snapshot of PET-MAD's zero-point and 300 K vibrations. The channel's edges are HSE06's at r²SCAN's lattice, with the valence edge raised as spin–orbit coupling raises r²SCAN's. The code is our DFT code, but for the channel's lattice and spin–orbit shift and the glass's ε∞, which are VASP's.", "check_against_measurements": {"summary": "This method failed its check, against internal photoemission from one group on 12 channels and photoemission from seven groups on silicon. Between channels, a change in the insulator's conduction edge over the channel's valence edge was 0.68 eV off (root mean square), where 0.5 was allowed and predicting no change gives 0.70. A change of insulator was 0.69 eV off for electrons, against 0.64, and 0.87 for holes, against 0.92. Without silica, both were about twice as far off as predicting no change. Against internal photoemission, the conduction edges of insulators other than silica lay 0.5 eV too low on silicon, on average, and 0.5 eV too high on germanium. Barriers for holes were 0.7 eV too high on average, and Al₂O₃'s and HfO₂'s on silicon 0.9 to 2.3 eV too high. Nine of the alloy channels weren't compared, SiGe among them. The channel's gap, which the barrier for electrons subtracts, is unchecked, as are the density, the permittivity and the bonds.", "properties": {}}, "caveats": ["The potential feels no long-range field, and it sets where the ions near the interface end up, and so the interface's dipole. Melting eight pairs again in r²SCAN moved their mean barriers by up to 0.7 eV, and the standard errors leave that out.", "A stack has a gap if r²SCAN gives it over 0.3 eV at its one k-point. The others are averaged in, and the mean is unsound if they are the majority.", "By our own rule, a cell is partly crystallised if its cations' strongest Bragg peak is over half a perfect crystal's. Glassy ones have 0.15 to 0.4 of it, and some lie between.", "The hybrid's gaps of these glasses can miss those of real films by about 2 eV either way. Silica's is 9.9 eV against a measured 8.9 (Afanas'ev and Stesmans, 2000)."], "this_stack": {"electron_barrier_ev": 1.498, "hole_barrier_ev": 2.076, "r2scan_gap_at_one_k_point_ev": 1.067}, "mean_of_all_stacks": {"electron_barrier_ev": 1.358, "hole_barrier_ev": 2.217, "percent_with_a_gap": 100.0}, "partly_crystallised": false, "strongest_bragg_peak_of_the_cations": 0.386, "mean_atom_of_the_channel_faces": {"bonds_to_insulator_anions": 2.062, "bonds_to_insulator_cations": 0.0, "bonds_along_the_face": 0.0, "share_with_under_four_bonds": 0.0}, "largest_force_left_ev_angstrom": 0.107, "quench_ps": 13.8, "structure_from_learned_potential": {"lattice_angstrom": [[11.106, 0.0, 0.0], [0.0, 11.106, 0.0], [0.0, 0.0, 29.823]], "sites_fractional": [["Si", 0.9684, 0.9704, 0.4692], ["Ge", 0.2613, 0.263, 0.4604], ["Si", 0.0051, 0.5074, 0.4716], ["Ge", 0.2691, 0.7714, 0.4654], ["Si", 0.4991, 0.9953, 0.4733], ["Ge", 0.7298, 0.2343, 0.4702], ["Si", 0.4722, 0.4652, 0.4737], ["Ge", 0.756, 0.7557, 0.4634], ["Si", 0.1176, 0.3839, 0.42], ["Ge", 0.3858, 0.1182, 0.4207], ["Si", 0.1142, 0.8744, 0.4215], ["Ge", 0.3819, 0.617, 0.4237], ["Si", 0.6146, 0.3721, 0.4232], ["Ge", 0.8761, 0.1222, 0.4224], ["Si", 0.6145, 0.8769, 0.4212], ["Ge", 0.8834, 0.6206, 0.4201], ["Si", 0.0019, 0.2487, 0.3747], ["Ge", 0.2442, 0.0009, 0.3749], ["Si", 0.0026, 0.7478, 0.3729], ["Ge", 0.247, 0.5031, 0.3736], ["Si", 0.5026, 0.2481, 0.3733], ["Ge", 0.7443, 0.0004, 0.3741], ["Si", 0.5021, 0.7458, 0.3745], ["Ge", 0.7437, 0.4988, 0.3755], ["Si", 0.1223, 0.125, 0.3258], ["Ge", 0.3778, 0.375, 0.3258], ["Si", 0.1223, 0.625, 0.3258], ["Ge", 0.3778, 0.875, 0.3258], ["Si", 0.6223, 0.125, 0.3258], ["Ge", 0.8778, 0.375, 0.3258], ["Si", 0.6223, 0.625, 0.3258], ["Ge", 0.8778, 0.875, 0.3258], ["Si", 0.0027, 0.0, 0.2793], ["Ge", 0.2472, 0.25, 0.2793], ["Si", 0.0027, 0.5, 0.2793], ["Ge", 0.2472, 0.75, 0.2793], ["Si", 0.5027, 0.0, 0.2793], ["Ge", 0.7472, 0.25, 0.2793], ["Si", 0.5027, 0.5, 0.2793], ["Ge", 0.7472, 0.75, 0.2793], ["Si", 0.1223, 0.375, 0.2327], ["Ge", 0.3778, 0.125, 0.2327], ["Si", 0.1223, 0.875, 0.2327], ["Ge", 0.3778, 0.625, 0.2327], ["Si", 0.6223, 0.375, 0.2327], ["Ge", 0.8778, 0.125, 0.2327], ["Si", 0.6223, 0.875, 0.2327], ["Ge", 0.8778, 0.625, 0.2327], ["Si", 0.0027, 0.25, 0.1862], ["Ge", 0.2472, 0.0, 0.1862], ["Si", 0.0027, 0.75, 0.1862], ["Ge", 0.2472, 0.5, 0.1862], ["Si", 0.5027, 0.25, 0.1862], ["Ge", 0.7472, 0.0, 0.1862], ["Si", 0.5027, 0.75, 0.1862], ["Ge", 0.7472, 0.5, 0.1862], ["Si", 0.1223, 0.125, 0.1396], ["Ge", 0.3778, 0.375, 0.1396], ["Si", 0.1223, 0.625, 0.1396], ["Ge", 0.3778, 0.875, 0.1396], ["Si", 0.6223, 0.125, 0.1396], ["Ge", 0.8778, 0.375, 0.1396], ["Si", 0.6223, 0.625, 0.1396], ["Ge", 0.8778, 0.875, 0.1396], ["Si", 0.0034, 0.0023, 0.0927], ["Ge", 0.2502, 0.2509, 0.0947], ["Si", 0.001, 0.5033, 0.0915], ["Ge", 0.244, 0.7518, 0.0904], ["Si", 0.5079, 0.9951, 0.093], ["Ge", 0.7505, 0.2469, 0.0911], ["Si", 0.5027, 0.5015, 0.0952], ["Ge", 0.7529, 0.7433, 0.0923], ["Si", 0.1259, 0.3771, 0.0489], ["Ge", 0.3916, 0.1333, 0.0502], ["Si", 0.1172, 0.8809, 0.043], ["Ge", 0.3824, 0.6238, 0.0482], ["Si", 0.6274, 0.3859, 0.0489], ["Ge", 0.886, 0.1259, 0.0437], ["Si", 0.6246, 0.8635, 0.0471], ["Ge", 0.8882, 0.6322, 0.0401], ["Si", 0.0298, 0.243, 0.0009], ["Ge", 0.2409, 0.035, 0.0046], ["Si", 0.982, 0.7835, 0.9912], ["Ge", 0.2677, 0.486, 0.0012], ["Si", 0.4898, 0.2841, 0.0044], ["Ge", 0.767, 0.9748, 0.0027], ["Si", 0.5158, 0.7256, 0.0002], ["Ge", 0.7307, 0.519, 0.9959], ["O", 0.8922, 0.5488, 0.6834], ["Zr", 0.3797, 0.3751, 0.5709], ["Zr", 0.6255, 0.1265, 0.5546], ["O", 0.2563, 0.0073, 0.5824], ["Zr", 0.9001, 0.9223, 0.5626], ["Zr", 0.7222, 0.3527, 0.8006], ["O", 0.4459, 0.6916, 0.7923], ["N", 0.7288, 0.9975, 0.6812], ["O", 0.7962, 0.2808, 0.6214], ["Hf", 0.6674, 0.1516, 0.9049], ["Zr", 0.5638, 0.4391, 0.9084], ["O", 0.5142, 0.5061, 0.524], ["O", 0.0367, 0.6389, 0.8607], ["O", 0.379, 0.8859, 0.4836], ["O", 0.1353, 0.1493, 0.9837], ["O", 0.394, 0.5063, 0.736], ["O", 0.6581, 0.7465, 0.7738], ["O", 0.5015, 0.9938, 0.5298], ["O", 0.7453, 0.4499, 0.9409], ["Zr", 0.1807, 0.6695, 0.9035], ["Zr", 0.1927, 0.2268, 0.8151], ["O", 0.1925, 0.1963, 0.5062], ["Zr", 0.1201, 0.132, 0.5615], ["Zr", 0.8666, 0.3777, 0.5643], ["O", 0.8756, 0.9197, 0.7829], ["O", 0.4889, 0.4801, 0.612], ["N", 0.4794, 0.0966, 0.8883], ["O", 0.3242, 0.8706, 0.7546], ["Zr", 0.7481, 0.618, 0.7362], ["O", 0.603, 0.3132, 0.6898], ["Zr", 0.5281, 0.0652, 0.8174], ["O", 0.5967, 0.483, 0.7913], ["O", 0.2175, 0.1481, 0.8802], ["N", 0.2537, 0.2555, 0.5986], ["Zr", 0.2277, 0.408, 0.7309], ["N", 0.7398, 0.2631, 0.5306], ["Zr", 0.1279, 0.8981, 0.6404], ["O", 0.9464, 0.9342, 0.8754], ["O", 0.2017, 0.1967, 0.7413], ["O", 0.0684, 0.3743, 0.8641], ["Zr", 0.371, 0.8688, 0.5593], ["O", 0.8086, 0.2168, 0.7033], ["O", 0.7807, 0.7518, 0.6899], ["O", 0.2534, 0.7458, 0.525], ["Hf", 0.1342, 0.6422, 0.5665], ["O", 0.5379, 0.5824, 0.8689], ["O", 0.6456, 0.328, 0.8688], ["Zr", 0.8762, 0.8938, 0.7153], ["O", 0.0694, 0.3483, 0.7742], ["O", 0.4918, 0.2218, 0.5869], ["N", 0.061, 0.0966, 0.8145], ["O", 0.2456, 0.0085, 0.6729], ["O", 0.3163, 0.364, 0.6738], ["O", 0.8518, 0.4465, 0.839], ["O", 0.0863, 0.5948, 0.5025], ["Zr", 0.9401, 0.7749, 0.8208], ["Zr", 0.9913, 0.2074, 0.7343], ["O", 0.976, 0.3262, 0.962], ["Zr", 0.1199, 0.985, 0.8636], ["O", 0.6474, 0.5356, 0.6878], ["O", 0.987, 0.7653, 0.5847], ["O", 0.4632, 0.8779, 0.8388], ["O", 0.1188, 0.8445, 0.8161], ["Hf", 0.3291, 0.0567, 0.7328], ["Zr", 0.8529, 0.1097, 0.6421], ["O", 0.407, 0.3676, 0.8891], ["N", 0.6979, 0.0213, 0.8541], ["O", 0.9715, 0.0474, 0.7016], ["Hf", 0.6166, 0.131, 0.7159], ["O", 0.148, 0.5666, 0.7664], ["N", 0.9184, 0.6497, 0.772], ["O", 0.8615, 0.8688, 0.4888], ["O", 0.7359, 0.7567, 0.5995], ["Zr", 0.1269, 0.3878, 0.6258], ["O", 0.3453, 0.1094, 0.8021], ["Zr", 0.6009, 0.7375, 0.8421], ["N", 0.7502, 0.0194, 0.5887], ["Zr", 0.6328, 0.8821, 0.6349], ["Hf", 0.5016, 0.8177, 0.742], ["O", 0.1447, 0.5155, 0.6812], ["Zr", 0.36, 0.2058, 0.9157], ["Zr", 0.7702, 0.8947, 0.9073], ["O", 0.3302, 0.0361, 0.9541], ["O", 0.757, 0.5178, 0.5961], ["Zr", 0.8779, 0.6461, 0.6231], ["N", 0.4464, 0.1353, 0.6901], ["O", 0.2854, 0.6223, 0.8466], ["O", 0.9166, 0.4255, 0.5015], ["O", 0.5976, 0.6134, 0.9775], ["N", 0.0114, 0.0188, 0.52], ["N", 0.8605, 0.8597, 0.9721], ["N", 0.851, 0.1944, 0.8873], ["Zr", 0.6141, 0.6213, 0.5656], ["O", 0.0132, 0.2753, 0.5826], ["O", 0.2261, 0.7747, 0.6067], ["Zr", 0.7727, 0.3854, 0.6777], ["O", 0.0668, 0.7352, 0.9512], ["O", 0.6958, 0.6828, 0.5114], ["O", 0.5508, 0.2619, 0.9541], ["O", 0.6176, 0.1093, 0.4819], ["O", 0.6092, 0.2069, 0.7821], ["O", 0.3687, 0.3653, 0.494], ["Zr", 0.9079, 0.3563, 0.8993], ["Zr", 0.8699, 0.0832, 0.8297], ["N", 0.0033, 0.5222, 0.5973], ["N", 0.5366, 0.991, 0.7543], ["O", 0.3682, 0.3572, 0.9854], ["O", 0.8556, 0.2172, 0.786], ["N", 0.2607, 0.8474, 0.8869], ["O", 0.2449, 0.4998, 0.5827], ["N", 0.0, 0.0157, 0.6109], ["O", 0.4841, 0.976, 0.6128], ["O", 0.5987, 0.8211, 0.9038], ["O", 0.432, 0.8014, 0.9664], ["O", 0.4977, 0.7507, 0.5793], ["Hf", 0.3682, 0.1166, 0.6278], ["O", 0.2408, 0.5482, 0.9476], ["Zr", 0.4827, 0.444, 0.6783], ["Zr", 0.4274, 0.9132, 0.9116], ["Zr", 0.421, 0.5117, 0.8064], ["O", 0.5289, 0.7919, 0.6793], ["O", 0.7823, 0.752, 0.8575], ["O", 0.7982, 0.4317, 0.7464], ["Zr", 0.0218, 0.4939, 0.8146], ["Hf", 0.2983, 0.79, 0.8183], ["O", 0.3003, 0.3773, 0.7981], ["Hf", 0.0391, 0.6291, 0.7155], ["N", 0.6976, 0.029, 0.9515], ["N", 0.0282, 0.7943, 0.6863], ["O", 0.0305, 0.304, 0.68]]}, "structure_after_r2scan": {"lattice_angstrom": [[11.106, 0.0, 0.0], [0.0, 11.106, 0.0], [0.0, 0.0, 29.823]], "sites_fractional": [["Si", 0.9672, 0.9702, 0.4675], ["Ge", 0.2592, 0.2622, 0.4584], ["Si", 0.0039, 0.5055, 0.4693], ["Ge", 0.2675, 0.7729, 0.4631], ["Si", 0.4992, 0.9951, 0.4706], ["Ge", 0.7265, 0.233, 0.4671], ["Si", 0.4692, 0.4643, 0.471], ["Ge", 0.7551, 0.7564, 0.4609], ["Si", 0.1174, 0.3819, 0.419], ["Ge", 0.384, 0.1196, 0.4197], ["Si", 0.113, 0.8735, 0.4204], ["Ge", 0.3791, 0.6181, 0.4229], ["Si", 0.6132, 0.3712, 0.4216], ["Ge", 0.8755, 0.1229, 0.4216], ["Si", 0.6146, 0.8756, 0.42], ["Ge", 0.8824, 0.6214, 0.419], ["Si", 0.0008, 0.2482, 0.3737], ["Ge", 0.244, 1.0, 0.3739], ["Si", 0.002, 0.7474, 0.3717], ["Ge", 0.2464, 0.5019, 0.3727], ["Si", 0.5014, 0.2475, 0.372], ["Ge", 0.7444, 0.9999, 0.3733], ["Si", 0.5012, 0.7454, 0.3735], ["Ge", 0.7434, 0.4982, 0.3744], ["Si", 0.1223, 0.125, 0.3258], ["Ge", 0.3778, 0.375, 0.3258], ["Si", 0.1223, 0.625, 0.3258], ["Ge", 0.3778, 0.875, 0.3258], ["Si", 0.6223, 0.125, 0.3258], ["Ge", 0.8778, 0.375, 0.3258], ["Si", 0.6223, 0.625, 0.3258], ["Ge", 0.8778, 0.875, 0.3258], ["Si", 0.0027, 0.0, 0.2793], ["Ge", 0.2472, 0.25, 0.2793], ["Si", 0.0027, 0.5, 0.2793], ["Ge", 0.2472, 0.75, 0.2793], ["Si", 0.5027, 0.0, 0.2793], ["Ge", 0.7472, 0.25, 0.2793], ["Si", 0.5027, 0.5, 0.2793], ["Ge", 0.7472, 0.75, 0.2793], ["Si", 0.1223, 0.375, 0.2327], ["Ge", 0.3778, 0.125, 0.2327], ["Si", 0.1223, 0.875, 0.2327], ["Ge", 0.3778, 0.625, 0.2327], ["Si", 0.6223, 0.375, 0.2327], ["Ge", 0.8778, 0.125, 0.2327], ["Si", 0.6223, 0.875, 0.2327], ["Ge", 0.8778, 0.625, 0.2327], ["Si", 0.0027, 0.25, 0.1862], ["Ge", 0.2472, 0.0, 0.1862], ["Si", 0.0027, 0.75, 0.1862], ["Ge", 0.2472, 0.5, 0.1862], ["Si", 0.5027, 0.25, 0.1862], ["Ge", 0.7472, 0.0, 0.1862], ["Si", 0.5027, 0.75, 0.1862], ["Ge", 0.7472, 0.5, 0.1862], ["Si", 0.1223, 0.125, 0.1396], ["Ge", 0.3778, 0.375, 0.1396], ["Si", 0.1223, 0.625, 0.1396], ["Ge", 0.3778, 0.875, 0.1396], ["Si", 0.6223, 0.125, 0.1396], ["Ge", 0.8778, 0.375, 0.1396], ["Si", 0.6223, 0.625, 0.1396], ["Ge", 0.8778, 0.875, 0.1396], ["Si", 0.0033, 0.0028, 0.0921], ["Ge", 0.2512, 0.2508, 0.0941], ["Si", 0.0007, 0.5026, 0.091], ["Ge", 0.244, 0.752, 0.0905], ["Si", 0.5077, 0.9945, 0.0923], ["Ge", 0.7506, 0.2471, 0.0911], ["Si", 0.5016, 0.5023, 0.0948], ["Ge", 0.752, 0.7435, 0.0915], ["Si", 0.1255, 0.3759, 0.0478], ["Ge", 0.3912, 0.1316, 0.0483], ["Si", 0.1176, 0.8801, 0.0418], ["Ge", 0.381, 0.6242, 0.0469], ["Si", 0.6254, 0.3844, 0.0481], ["Ge", 0.8847, 0.126, 0.0424], ["Si", 0.6245, 0.8638, 0.045], ["Ge", 0.8875, 0.6311, 0.0387], ["Si", 0.0313, 0.2411, 0.9996], ["Ge", 0.2408, 0.034, 0.0028], ["Si", 0.9827, 0.7819, 0.9899], ["Ge", 0.267, 0.4841, 0.9999], ["Si", 0.4884, 0.2836, 0.003], ["Ge", 0.7688, 0.9732, 0.0009], ["Si", 0.5154, 0.724, 0.9981], ["Ge", 0.7287, 0.5171, 0.9951], ["O", 0.8958, 0.5478, 0.6813], ["Zr", 0.3781, 0.3767, 0.5697], ["Zr", 0.624, 0.126, 0.5528], ["O", 0.2562, 0.0072, 0.5803], ["Zr", 0.898, 0.9198, 0.5612], ["Zr", 0.7256, 0.3516, 0.8008], ["O", 0.4487, 0.689, 0.7904], ["N", 0.7324, 0.9949, 0.6783], ["O", 0.7931, 0.2802, 0.6187], ["Hf", 0.6685, 0.1523, 0.903], ["Zr", 0.5636, 0.4408, 0.9088], ["O", 0.513, 0.5053, 0.5209], ["O", 0.0409, 0.6395, 0.8582], ["O", 0.3775, 0.8876, 0.4809], ["O", 0.1354, 0.1472, 0.9813], ["O", 0.4015, 0.5029, 0.7347], ["O", 0.6604, 0.743, 0.7705], ["O", 0.5007, 0.9943, 0.5268], ["O", 0.7466, 0.4494, 0.9401], ["Zr", 0.183, 0.6691, 0.9025], ["Zr", 0.1947, 0.2282, 0.8128], ["O", 0.1916, 0.1917, 0.5034], ["Zr", 0.1195, 0.1299, 0.5594], ["Zr", 0.8625, 0.376, 0.5614], ["O", 0.8779, 0.9178, 0.7803], ["O", 0.4902, 0.4805, 0.609], ["N", 0.4811, 0.0963, 0.8862], ["O", 0.3271, 0.8685, 0.7522], ["Zr", 0.7525, 0.6154, 0.7334], ["O", 0.6076, 0.3106, 0.6868], ["Zr", 0.5295, 0.0648, 0.8151], ["O", 0.5991, 0.4787, 0.7902], ["O", 0.2206, 0.1493, 0.8769], ["N", 0.2503, 0.2544, 0.5966], ["Zr", 0.2385, 0.4074, 0.7289], ["N", 0.7368, 0.2621, 0.5272], ["Zr", 0.1304, 0.897, 0.6389], ["O", 0.9491, 0.9348, 0.873], ["O", 0.2042, 0.2, 0.7376], ["O", 0.0737, 0.371, 0.8603], ["Zr", 0.3699, 0.8694, 0.5568], ["O", 0.8049, 0.2086, 0.7025], ["O", 0.7866, 0.7491, 0.6863], ["O", 0.2488, 0.7484, 0.5222], ["Hf", 0.1323, 0.6409, 0.5642], ["O", 0.5405, 0.5806, 0.867], ["O", 0.6471, 0.3317, 0.8686], ["Zr", 0.8798, 0.8923, 0.7132], ["O", 0.0712, 0.35, 0.7697], ["O", 0.4882, 0.2214, 0.5839], ["N", 0.0635, 0.0959, 0.8111], ["O", 0.247, 0.0093, 0.6706], ["O", 0.3268, 0.3636, 0.6712], ["O", 0.8586, 0.4471, 0.8367], ["O", 0.0861, 0.5929, 0.4999], ["Zr", 0.9432, 0.7744, 0.8186], ["Zr", 0.991, 0.2063, 0.7324], ["O", 0.9789, 0.3211, 0.9593], ["Zr", 0.1227, 0.9852, 0.861], ["O", 0.6569, 0.5331, 0.6838], ["O", 0.984, 0.7606, 0.5822], ["O", 0.4656, 0.8756, 0.8368], ["O", 0.1214, 0.8462, 0.8131], ["Hf", 0.3305, 0.0558, 0.7307], ["Zr", 0.8561, 0.1115, 0.6403], ["O", 0.4098, 0.3661, 0.8869], ["N", 0.7007, 0.0221, 0.8528], ["O", 0.9748, 0.0453, 0.6993], ["Hf", 0.6197, 0.1291, 0.7142], ["O", 0.1559, 0.5679, 0.7637], ["N", 0.9244, 0.6486, 0.7689], ["O", 0.8596, 0.8705, 0.4862], ["O", 0.7342, 0.7585, 0.5966], ["Zr", 0.1195, 0.3852, 0.6227], ["O", 0.347, 0.1101, 0.7991], ["Zr", 0.6036, 0.7356, 0.8402], ["N", 0.7504, 0.0206, 0.5865], ["Zr", 0.6334, 0.8839, 0.6327], ["Hf", 0.5041, 0.8159, 0.7401], ["O", 0.1406, 0.4998, 0.6801], ["Zr", 0.3617, 0.205, 0.9144], ["Zr", 0.7729, 0.893, 0.906], ["O", 0.329, 0.0334, 0.9515], ["O", 0.7576, 0.5205, 0.5901], ["Zr", 0.8736, 0.6446, 0.6209], ["N", 0.4485, 0.1316, 0.6881], ["O", 0.2872, 0.6211, 0.8452], ["O", 0.9132, 0.4239, 0.4983], ["O", 0.5968, 0.6113, 0.9752], ["N", 0.0099, 0.0171, 0.5183], ["N", 0.8632, 0.8594, 0.9699], ["N", 0.85, 0.1993, 0.8827], ["Zr", 0.6122, 0.6207, 0.5625], ["O", 0.0098, 0.2725, 0.5786], ["O", 0.2251, 0.7733, 0.604], ["Zr", 0.7833, 0.3794, 0.6776], ["O", 0.0656, 0.7314, 0.9496], ["O", 0.6924, 0.6816, 0.5077], ["O", 0.5493, 0.2592, 0.9528], ["O", 0.6177, 0.1071, 0.4791], ["O", 0.6132, 0.2052, 0.7804], ["O", 0.3655, 0.3658, 0.4911], ["Zr", 0.9124, 0.3575, 0.897], ["Zr", 0.8723, 0.0828, 0.8279], ["N", 0.0013, 0.5197, 0.5945], ["N", 0.5407, 0.989, 0.7525], ["O", 0.3688, 0.3574, 0.983], ["O", 0.8587, 0.215, 0.7834], ["N", 0.2621, 0.8469, 0.8841], ["O", 0.2407, 0.4976, 0.5804], ["N", 0.0001, 0.0123, 0.6086], ["O", 0.4845, 0.9763, 0.6096], ["O", 0.6018, 0.8191, 0.9017], ["O", 0.4316, 0.7953, 0.9629], ["O", 0.4954, 0.7505, 0.5748], ["Hf", 0.3686, 0.1165, 0.626], ["O", 0.2411, 0.5446, 0.9458], ["Zr", 0.4908, 0.4438, 0.6764], ["Zr", 0.4295, 0.9117, 0.9096], ["Zr", 0.4242, 0.5101, 0.8066], ["O", 0.53, 0.7926, 0.6772], ["O", 0.7848, 0.7536, 0.8545], ["O", 0.8001, 0.4295, 0.7453], ["Zr", 0.0296, 0.494, 0.8121], ["Hf", 0.3, 0.7874, 0.8161], ["O", 0.3026, 0.3768, 0.7968], ["Hf", 0.0435, 0.6264, 0.7133], ["N", 0.7021, 0.0298, 0.949], ["N", 0.0332, 0.7921, 0.6845], ["O", 0.0017, 0.2976, 0.6736]]}, "definitions": "The barrier for holes is the channel's valence edge less the insulator's, and that for electrons is the insulator's conduction edge less the channel's. By our own rule, the glass's valence edge passes over one filled level for every 20 anions, which in oxides usually puts it 0.2 to 0.7 eV under the highest, and with nitrogen can put it further. Its conduction edge passes over up to as many empty levels that are spread over fewer than ten atoms.", "run_times": ["r²SCAN and HSE06 on the channel's crystal in our DFT code (8 atoms): 40 s on 16 vCPUs (AMD EPYC).", "melt, quench and vibrations of the glass with PET-MAD, 6 runs (99 atoms): 748 to 872 s each on 4 vCPUs (Intel Xeon).", "r²SCAN relaxation of the glass in our DFT code, 6 runs (99 atoms): 153 to 551 s each on 16 vCPUs (AMD EPYC, Intel Xeon).", "levels of the glass in our DFT code, once with HSE06 and twice with dielectric-dependent PBE0, 6 runs (99 atoms): 243 to 441 s each on 16 vCPUs (AMD EPYC).", "melt and quench of the insulator on the channel with PET-MAD, 10 runs (218 atoms): 1,100 to 1,561 s each on 16 vCPUs (AMD EPYC).", "r²SCAN relaxation of the stack in our DFT code, 10 runs (218 atoms): 206 to 440 s each on 16 vCPUs (AMD EPYC, Intel Xeon)."]}